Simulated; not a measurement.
{"formula": "YMgCo2Ge2", "space_group": "P-3m1", "property": "electric field gradients and quadrupole couplings", "method": {"name": "r²SCAN", "program": "dft", "known_error": "In our tests on 74 crystals, none a known magnet or with a U, 83 quadrupole couplings lay typically 10% from the measured ones, but small ones can be far off, and in four salts with nearly degenerate d orbitals Fe's Mössbauer splittings were mostly 1.6 to 3 times too large."}, "notes": ["The gradients are for atoms at rest. Vzz is the tensor's principal value of largest size. A coupling is the size of eQVzz/h, for the isotope's tabulated quadrupole moment Q (Stone, IAEA, INDC(NDS)-0833, 2021).", "The gradients are those of the magnetic state, whose order, uneven filling of the orbitals or slight distortion can give a site a gradient or an asymmetry that the structure's symmetry forbids. Where it makes a site's atoms differ, the largest is given. An NQR line leaves out the hyperfine field of that order, which would split it.", "The remaining notes are on the crystal's structure and ground state.", "r²SCAN puts the magnetic metals Cr, Fe and Co too low in energy beside many of their compounds, so one that has been made can seem unstable, most of all where that element is among its competing phases.", "r²SCAN can give a metal moments that are too large, or that the real one lacks, and can choose the wrong order."], "caution": "Some of these results are doubtful; see the notes after them.", "structure": {"cell": {"a": 4.115, "c": 6.643}, "sites": [["Y", "1a", 0, 0, 0], ["Mg", "1b", 0, 0, 0.5], ["Co", "2d", "1/3", "2/3", 0.3487], ["Ge", "2d", "1/3", "2/3", 0.7204]], "relaxed_in": "r²SCAN", "starting_structure": "a calculated one from the Alexandria database"}, "values": {"sites": {"Y": {"Vzz_1e21_V_per_m2": -2.36, "asymmetry": 0.0}, "Mg": {"Vzz_1e21_V_per_m2": 1.26, "asymmetry": 0.0, "isotope": "25Mg", "quadrupole_coupling_size_MHz": 6.08, "highest_NQR_line_MHz": 1.82}, "Co": {"Vzz_1e21_V_per_m2": 4.83, "asymmetry": 0.0, "Vzz_axis": "along c (towards a neighbouring Ge)", "isotope": "59Co", "quadrupole_coupling_size_MHz": 49.1, "highest_NQR_line_MHz": 10.5}, "Ge": {"Vzz_1e21_V_per_m2": 2.57, "asymmetry": 0.0, "isotope": "73Ge", "quadrupole_coupling_size_MHz": 12.2, "highest_NQR_line_MHz": 2.03}}}, "ground_state": {"method": "r²SCAN", "program": "dft", "energy_above_hull_meV_per_atom": 75, "magnetic_order": "ferromagnetic", "kind_of_order_is_decided_in_this_method": false}, "notes_on_the_results": {"notes": ["By Löwdin's projections, Co's d orbitals hold 8.02 electrons, and dxy + dx²−y² − (dxz + dyz)/2 − dz² is +0.18, with z along the axis of Vzz. These counts move charge from anions to cations, so they compare only between sites with like neighbours, and to about 0.03 electron. A positive imbalance makes Vzz more positive, but uneven p orbitals, which aren't counted, often outweigh it.", "At Y, Mg and Ge, a coarser mesh of k-points may change the gradient by up to a quarter, or by 0.04 × 10²¹ V/m² where it is small.", "The remaining notes are on the crystal's structure and ground state.", "The magnetic order is undecided, since the lowest states are too close to rank with confidence."]}, "run_times": {"this_property": ["r²SCAN single point with electric field gradients, 2 runs (6 atoms, spin-polarised): 32 s (2,304 k-points) and 83 s (5,200 k-points) on 16 vCPUs (AMD EPYC).", "r²SCAN single point (6 atoms, 1,152 k-points, spin-polarised): 63 s on 4 vCPUs (AMD EPYC).", "Together these used 35 vCPU-minutes."]}}